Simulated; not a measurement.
{"fragment": "AlHBr", "formula": "AlHBr", "face": "Al₃Sc(111)", "about": "Part of a network of reactions for the thermal atomic layer deposition of Al3Sc on itself. The slab was cut from the crystal at rev-vdW-DF2's lattice (a = 4.094 Å), and is 7.3 Å thick, with its lowest 50% of atoms held and Al and Sc outermost. In rev-vdW-DF2 it had the lowest surface energy of 9 endings of 5 low-index faces that aren't polar, each in its smallest cell, at chemical potentials midway between those of the film's equilibria with its two neighbouring solids. In rev-vdW-DF2's tests of this slab with Cl, CO and an adatom, a finer k-mesh than the energies' moved an energy of adsorption by up to 0.03 eV (2.3%), a wider cell (where the site was the same) by 0.04 eV (2.8%), and more held layers by 0.11 eV (7.6%), where the percentages are of those energies' mean size.", "method": "Plane-wave PAW DFT. rev-vdW-DF2 made the structures and vibrations, from starts that learned potentials proposed, and r²SCAN+rVV10, optB88-vdW and RPBE are single points on those structures. optB88-vdW is close kin to rev-vdW-DF2, so their agreement shows little, and RPBE has no dispersion, so it binds large fragments too weakly. A star marks what is adsorbed. Each fragment is alone in its cell on a clean face, where a film that grows is crowded and rough. Energies are electronic, with no zero-point energy unless they say so. The slab is Al48Sc16, with its lowest 32 atoms held, in a cell of 1.16 nm² by 25 Å, with a dipole correction. Its k-mesh is 2×2 shifted for structures and 3×3 shifted for energies, which are extrapolated from a Gaussian smearing of 0.2 eV. Each energy had a search for lower electronic states. rev-vdW-DF2's also tested for a magnet, and the other methods have spin only where it found one. Free molecules and solids were relaxed in rev-vdW-DF2 too, in cells and meshes of their own, and each method has one cutoff for them and the slab. Atoms count as bonded within 1.22 times the sum of their covalent radii plus 0.1 Å, and hollows of different stacking aren't told apart. Wavenumbers are with the slab held still, so by the reduced mass the stretch of a bond to one of its atoms is too low, by up to about half where that atom is much the lighter.", "search": "The learned potential PET-MAD relaxed 40 starts, which were made by docking it at random sites. It then tried 16 changes to the lowest. Another learned potential relaxed 96 more starts. DFT relaxed 5 of the proposed structures.", "known_errors": ["Against 9 binding energies of H, O and small molecules on Ru, Rh and Ir, derived from measurements, the mean absolute error was 0.33 eV (29% of the mean size) in rev-vdW-DF2, 0.49 (43%) in r²SCAN+rVV10, 0.33 (29%) in optB88-vdW and 0.29 (25%) in RPBE. In rev-vdW-DF2, all of them were too strong. RPBE's error is mostly that of NH₃ and two alkanes, which it binds too weakly or not at all. In rev-vdW-DF2, 7 differences between them of over 0.2 eV (0.61 on average) were 25% off, and 100% had the right sign. So rev-vdW-DF2 missed our pass mark (0.2 eV and 25%, with differences under 50% off and 85% right in sign). Trends between faces are barely tested. No measured case had a halogen, a precursor or a large ligand, or was on Mo or a compound.", "In all 26 whole reactions that were checked against tabulated enthalpies (of metal halides, carbonyls and RuO₄), all four methods put the way from the gaseous precursor to the film too far uphill, by a mean 1.6 to 1.9 eV a molecule (47% to 57% of the mean size). Their spread doesn't show this error, and how it's shared among the steps is unknown.", "A random 75 early fragments were searched again, about three times as hard and from another seed. In rev-vdW-DF2 that found a state over 0.1 eV lower (3% of a mean formation energy) in 6 of them, by at most 0.8 eV. The larger ones among them had had about 50 to 65 starts on PET-MAD, where later ones have 112."], "first_starts_that_became_something_else_on_PET-MAD": {"AlBr* + H*": 6, "AlH* + Br*": 1}, "formation_energy_eV": {"reaction": "Al(solid) + HBr(g) → AlHBr*", "rev-vdW-DF2": -1.97, "r²SCAN+rVV10": -2.03, "optB88-vdW": -2.13, "RPBE": -1.58, "range": "0.55 eV, 29% of their mean size (0.16 eV without RPBE)", "signs": "agree"}, "in_rev-vdW-DF2": {"bonded": "Al to 2 Al and 1 Sc; H to 1 Sc", "bonds_to_the_slab_Å": {"Al1–Sc(s)": [2.68], "Al1–Al(s)": [2.69, 2.69], "H3–Sc(s)": [2.04]}, "own_bonds_Å": {"Al1–Br2": 2.27, "Al1–H3": 1.68}, "bader_charge_e": -0.38, "bader_charges_e": {"Al1": 1.13, "Br2": -0.77, "H3": -0.74}, "work_function_eV": {"clean": 4.43, "with_it": 4.84}, "d_band_centre_of_the_bonded_atoms_when_clean_eV": 1.95, "largest_move_of_a_slab_atom_Å": 0.11, "wavenumbers_cm-1": "26 32 115 130 177 440 456 1052 1463", "poses_and_their_eV_above_it_on_the_structures_mesh": [["Al to 2 Al and 1 Sc; H to 1 Sc", 0.0], ["Al to 2 Al and 1 Sc; H to 1 Sc", 0.04], ["Al to 2 Al and 1 Sc; Br to 1 Sc", 0.09]], "structure_Å": "Al1 0.00 0.00 1.98; Br2 0.80 -0.46 4.05; H3 -1.45 0.84 1.89; Sc(s) -1.40 0.81 -0.15; Al(s) 1.54 0.88 -0.04; Al(s) 0.01 -1.77 -0.04"}, "run_times": ["a search for a fragment's poses with the learned potential PET-MAD (67 atoms): 209 s on 16 vCPUs (AMD EPYC).", "relaxations with a learned potential, and not DFT (67 atoms): 4 s on one shared H100.", "rev-vdW-DF2 relaxation of a slab, 6 runs (64 to 67 atoms): 17 to 65 s each on 16 vCPUs (AMD EPYC).", "rev-vdW-DF2 single point on a slab, with a search for lower electronic states, 3 runs (64 to 67 atoms): 14 to 155 s each on 16 vCPUs (AMD EPYC).", "r²SCAN+rVV10 single point on a slab, with a search for lower electronic states, 2 runs (64 to 67 atoms): 59 to 86 s each on 16 vCPUs (AMD EPYC).", "optB88-vdW single point on a slab, with a search for lower electronic states, 2 runs (64 to 67 atoms): 23 to 44 s each on 16 vCPUs (AMD EPYC).", "RPBE single point on a slab, with a search for lower electronic states, 2 runs (64 to 67 atoms): 12 to 21 s each on 16 vCPUs (AMD EPYC).", "rev-vdW-DF2 force constants of an adsorbate by finite differences in the DFT code (67 atoms): 208 s on 16 vCPUs (AMD EPYC)."]}